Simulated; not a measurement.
{"formula": "Ti2ZnN", "space_group": "P6_3/mmc", "property": "Raman spectrum", "method": {"name": "harmonic modes at Γ, from force constants by perturbation theory in r²SCAN", "program": "The DFT code, with our own scripts for the modes and their symmetries", "known_error": "In our tests on 8 metals, half of 23 measured Raman lines were met within 2.1%, but three were 13 to 15% off."}, "notes": ["The lines' areas aren't calculated.", "The k-points can move a metal's low modes far: in our tests a denser mesh raised one by half in one metal, and made a large imaginary one real in another."], "caution": "Some of these results are doubtful; see the notes after them.", "structure": {"cell": {"a": 3.005, "c": 13.303}, "sites": [["Ti", "4f", "1/3", "2/3", 0.5845], ["Zn", "2c", "1/3", "2/3", 0.25], ["N", "2a", 0, 0, 0]], "relaxed_in": "r²SCAN", "starting_structure": "a calculated one from the Open Quantum Materials Database"}, "values": {"lines_allowed_by_symmetry": 4, "strongest_line_cm-1": null, "strongest_line_percent_of_area": null, "strongest_line_efficiency_1e-9_per_cm_per_sr": null, "total_efficiency_1e-9_per_cm_per_sr": null, "lines": [{"frequency_cm-1": 100, "symmetry": "E2g", "kinetic_energy_and_motion": "Zn 98%"}, {"frequency_cm-1": 238, "symmetry": "E1g", "kinetic_energy_and_motion": "Ti 100%"}, {"frequency_cm-1": 240, "symmetry": "E2g", "kinetic_energy_and_motion": "Ti 98%"}, {"frequency_cm-1": 339, "symmetry": "A1g", "kinetic_energy_and_motion": "Ti 100%"}], "optical_modes_by_where_symmetry_allows_them": {"Raman": "A1g + E1g + 2E2g", "infrared": "2A2u + 2E1u", "neither Raman nor infrared": "2B1g + 2B2u + 2E2u"}}, "ground_state": {"method": "r²SCAN", "program": "dft", "energy_above_hull_meV_per_atom": 39, "magnetic_order": "none"}, "notes_on_the_results": {"notes": ["In r²SCAN the crystal has no gap, so any laser would be in resonance.", "A separate calculation of its harmonic spectrum, by frozen waves, found no imaginary mode at its own wavevectors.", "The remaining notes are on the crystal's structure and ground state.", "The crystal lies 39 meV per atom above another structure of this formula, one from the Materials Project in space group Cmcm."]}, "run_times": {"this_property": ["r²SCAN DFPT Γ-point phonons with their ground state (8 atoms, 1,024 k-points): 3.0 min on 16 vCPUs (AMD EPYC)."]}}